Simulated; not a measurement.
{"formula": "CaAgBiF6", "space_group": "P4_2nm", "property": "infrared spectrum", "method": {"name": "r²SCAN, from the harmonic vibrations at Γ and the Born charges", "program": "dft", "known_error": "In our tests of r²SCAN on 200 measured infrared and Raman lines of 41 crystals, half of the frequencies were within 1.6% and nine in ten within 7%, soft ones worst, but no intensity was compared with a measurement."}, "notes": ["By symmetry, the optical modes are 3B1 + 9B2, seen in Raman spectra alone; 8A1 + 14E, seen in both Raman and infrared spectra; and 3A2, seen in neither.", "Only a few kinds of bond are examined in naming a mode's motion, so it may also stretch others.", "The lines are at their harmonic, transverse frequencies, and a negative one is imaginary. Stability away from Γ wasn't calculated. Intensities are areas, averaged over directions and for a mole of the formula as it's written. A relative one has the largest as 100, and is null where symmetry forbids the line. Brackets give the direction of the field that is absorbed. Only the main shares of the kinetic energy are given.", "r²SCAN can greatly overstate the polar distortion of a salt of Pb or Bi, and the frequencies and the static permittivity may then be well off.", "The values leave out spin–orbit coupling.", "The remaining notes are on the crystal's structure and ground state.", "r²SCAN puts Cu's and Ag's filled d levels too high, so such a compound's gap is typically 1 to 2 eV too narrow, and can close.", "With spin–orbit coupling a gap in r²SCAN is usually too narrow, so it needn't be nearer the real one than the gap without."], "caution": "Some of these results are doubtful; see the notes after them.", "values": {"infrared_active_lines": 22, "strongest_line_cm-1": null, "as_calculated_for_the_unstable_structure": {"strongest_line_cm-1": 306, "its_intensity_km_per_mol": 751, "total_intensity_km_per_mol": 2781, "highest_polar_longitudinal_frequency_cm-1": 478, "lines": [{"frequency_cm-1": -40, "symmetry": "E (⊥ c)", "relative_intensity": 0, "raman_active": true, "kinetic_energy": "F 53%, Bi 40%", "motion": "bends BiF₆ groups"}, {"frequency_cm-1": -15, "symmetry": "B1", "relative_intensity": null, "raman_active": true, "kinetic_energy": "F 100%", "motion": "turns BiF₆ groups"}, {"frequency_cm-1": 39, "symmetry": "E (⊥ c)", "relative_intensity": 0, "raman_active": true, "kinetic_energy": "F 42%, Bi 38%"}, {"frequency_cm-1": 46, "symmetry": "A2", "relative_intensity": null, "raman_active": false, "kinetic_energy": "F 100%", "motion": "turns BiF₆ groups"}, {"frequency_cm-1": 47, "symmetry": "E (⊥ c)", "relative_intensity": 0, "raman_active": true, "kinetic_energy": "Ag 75%, F 21%"}, {"frequency_cm-1": 63, "symmetry": "B2", "relative_intensity": null, "raman_active": true, "kinetic_energy": "Ag 48%, Bi 35%"}, {"frequency_cm-1": 79, "symmetry": "E (⊥ c)", "relative_intensity": 8, "raman_active": true, "kinetic_energy": "F 63%, Ag 31%"}, {"frequency_cm-1": 83, "symmetry": "A2", "relative_intensity": null, "raman_active": false, "kinetic_energy": "F 100%", "motion": "bends BiF₆ groups"}, {"frequency_cm-1": 100, "symmetry": "E (⊥ c)", "relative_intensity": 2, "raman_active": true, "kinetic_energy": "F 64%, Ag 22%"}, {"frequency_cm-1": 104, "symmetry": "A1 (∥ c)", "relative_intensity": 4, "raman_active": true, "kinetic_energy": "Ag 73%, Bi 18%"}, {"frequency_cm-1": 105, "symmetry": "B2", "relative_intensity": null, "raman_active": true, "kinetic_energy": "Bi 47%, Ag 42%"}, {"frequency_cm-1": 107, "symmetry": "E (⊥ c)", "relative_intensity": 4, "raman_active": true, "kinetic_energy": "F 69%, Ag 16%"}, {"frequency_cm-1": 111, "symmetry": "B1", "relative_intensity": null, "raman_active": true, "kinetic_energy": "F 100%", "motion": "bends BiF₆ groups"}, {"frequency_cm-1": 150, "symmetry": "E (⊥ c)", "relative_intensity": 10, "raman_active": true, "kinetic_energy": "F 83%, Ca 16%", "motion": "bends BiF₆ groups"}, {"frequency_cm-1": 159, "symmetry": "B2", "relative_intensity": null, "raman_active": true, "kinetic_energy": "F 69%, Ca 22%", "motion": "stretches Ag–F"}, {"frequency_cm-1": 163, "symmetry": "E (⊥ c)", "relative_intensity": 0, "raman_active": true, "kinetic_energy": "F 53%, Ca 29%", "motion": "stretches Ag–F"}, {"frequency_cm-1": 172, "symmetry": "B1", "relative_intensity": null, "raman_active": true, "kinetic_energy": "F 100%", "motion": "bends BiF₆ groups"}, {"frequency_cm-1": 176, "symmetry": "A1 (∥ c)", "relative_intensity": 4, "raman_active": true, "kinetic_energy": "F 81%", "motion": "bends BiF₆ groups"}, {"frequency_cm-1": 180, "symmetry": "A2", "relative_intensity": null, "raman_active": false, "kinetic_energy": "F 100%", "motion": "bends BiF₆ groups"}, {"frequency_cm-1": 198, "symmetry": "A1 (∥ c)", "relative_intensity": 66, "raman_active": true, "kinetic_energy": "F 62%, Bi 33%", "motion": "stretches Bi–F antisymmetrically"}, {"frequency_cm-1": 208, "symmetry": "E (⊥ c)", "relative_intensity": 14, "raman_active": true, "kinetic_energy": "F 65%, Bi 18%"}, {"frequency_cm-1": 228, "symmetry": "E (⊥ c)", "relative_intensity": 10, "raman_active": true, "kinetic_energy": "F 54%, Ca 28%, Bi 17%", "motion": "stretches Bi–F antisymmetrically"}, {"frequency_cm-1": 232, "symmetry": "B2", "relative_intensity": null, "raman_active": true, "kinetic_energy": "F 63%, Ca 36%", "motion": "stretches Ag–F"}, {"frequency_cm-1": 243, "symmetry": "B2", "relative_intensity": null, "raman_active": true, "kinetic_energy": "F 95%", "motion": "bends BiF₆ groups"}, {"frequency_cm-1": 248, "symmetry": "A1 (∥ c)", "relative_intensity": 0, "raman_active": true, "kinetic_energy": "F 87%", "motion": "bends BiF₆ groups"}, {"frequency_cm-1": 264, "symmetry": "E (⊥ c)", "relative_intensity": 40, "raman_active": true, "kinetic_energy": "F 58%, Ca 39%"}, {"frequency_cm-1": 285, "symmetry": "E (⊥ c)", "relative_intensity": 11, "raman_active": true, "kinetic_energy": "F 91%", "motion": "stretches Bi–F antisymmetrically"}, {"frequency_cm-1": 287, "symmetry": "A1 (∥ c)", "relative_intensity": 56, "raman_active": true, "kinetic_energy": "F 51%, Ca 49%"}, {"frequency_cm-1": 306, "symmetry": "E (⊥ c)", "relative_intensity": 100, "raman_active": true, "kinetic_energy": "F 71%, Ca 26%", "motion": "stretches Ag–F"}, {"frequency_cm-1": 344, "symmetry": "A1 (∥ c)", "relative_intensity": 1, "raman_active": true, "kinetic_energy": "F 92%", "motion": "bends BiF₆ groups"}, {"frequency_cm-1": 363, "symmetry": "E (⊥ c)", "relative_intensity": 34, "raman_active": true, "kinetic_energy": "F 89%", "motion": "stretches Bi–F antisymmetrically"}, {"frequency_cm-1": 365, "symmetry": "B2", "relative_intensity": null, "raman_active": true, "kinetic_energy": "F 82%"}, {"frequency_cm-1": 374, "symmetry": "B2", "relative_intensity": null, "raman_active": true, "kinetic_energy": "F 96%", "motion": "stretches Bi–F antisymmetrically"}, {"frequency_cm-1": 376, "symmetry": "A1 (∥ c)", "relative_intensity": 0, "raman_active": true, "kinetic_energy": "F 96%", "motion": "stretches Bi–F antisymmetrically"}, {"frequency_cm-1": 391, "symmetry": "B2", "relative_intensity": null, "raman_active": true, "kinetic_energy": "F 81%, Ca 15%", "motion": "stretches Ag–F"}, {"frequency_cm-1": 460, "symmetry": "A1 (∥ c)", "relative_intensity": 5, "raman_active": true, "kinetic_energy": "F 99%", "motion": "stretches Bi–F symmetrically"}, {"frequency_cm-1": 485, "symmetry": "B2", "relative_intensity": null, "raman_active": true, "kinetic_energy": "F 87%", "motion": "stretches Bi–F"}]}}, "structure": {"cell": {"a": 5.298, "c": 11.082}, "sites": [["Ag", "2a", 0, 0, 0], ["Ca", "2a", 0, 0, 0.3338], ["Bi", "2a", 0, 0, 0.6653], ["F", "4c", 0.1846, 0.1846, 0.4969], ["F", "4c", 0.1998, 0.1998, 0.1816], ["F", "4c", 0.1999, 0.1999, 0.8156]], "relaxed_in": "r²SCAN", "starting_structure": "a calculated one from the Alexandria database"}, "ground_state": {"method": "r²SCAN", "program": "dft", "energy_above_hull_meV_per_atom": 88, "magnetic_order": "none"}, "notes_on_the_results": {"notes": ["No line or strength counts as a value, since the structure is unstable.", "The Born charges, as means over directions and each element's atoms, are 1.36 for Ag, 2.51 for Ca, 3.98 for Bi and −1.31 for F. A line's dipole needn't follow from the mean Born charges, since their principal values run from −2.40 to −0.58 for F.", "An imaginary frequency means that in r²SCAN the crystal would distort along that vibration. Moving the atoms along the vibration at 40i cm⁻¹ would lower the space group to Cm or Pc, or further, depending on how its components are combined."]}, "run_times": {"this_property": ["r²SCAN DFPT Γ-point phonons, permittivity and Born charges with their ground state (18 atoms, 32 k-points, further k-points of its own for the field's response): 32 s on 16 vCPUs (AMD EPYC)."]}}